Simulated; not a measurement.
{"formula": "La3FeSn3", "space_group": "C2/m", "property": "relaxed structure and formation energy", "method": {"name": "r²SCAN", "program": "dft", "known_error": "On magnetic metals in our tests, it missed measured formation enthalpies by 0.08 eV per atom and volumes by 2% on average. Its competing phases and elements may have used any of our builds. Put on one zero, their energies agreed within 0.13 meV per atom in nine of ten, but about one magnetic run in fifty ended in another state."}, "notes": ["The values with spin–orbit coupling rest on a further run, with no atom moved and the spins started along c. All the others leave it out.", "The hull is built from a list of measured and predicted phases of these elements, in the same method. Most of those were relaxed by a learned potential and then loosely by DFT, which in a few left the potential's cell as it was.", "In our tests the cohesive energies of 22 transition metals missed by 0.4 eV per atom on average, and a compound carries its elements' errors in proportion.", "The states at the Fermi level are averaged over about 0.1 eV.", "A label such as La1 counts that element's sites, in the structure's order.", "The formation energy is relative to double hcp La, ferromagnetic bcc Fe and grey Sn.", "Our list of phases has no other structure of this formula, so none was compared.", "r²SCAN puts the magnetic metals Cr, Fe and Co too low in energy beside many of their compounds, so one that has been made can seem unstable, most of all where that element is among its competing phases. In our tests, the formation energies of CoSb, Co₂P, Zr₂Co, HfCo₂, FeGe, FeSi and Cr₃Si lay about 0.1 to 0.2 eV per atom above measured ones, but those of Pt's alloys with Cr or Fe (CrPt₃, FePt, FePt₃ and Fe₃Pt) lay about as far below. r²SCAN puts grey tin, the reference for Sn, about 0.1 eV per atom too far below white tin, the metal (against the real difference in Mehl et al., arXiv:2010.07168). So a metal's formation energy can be about 0.1 eV too high for each Sn atom, as our fit to measured intermetallics also finds, with a wide scatter. That changes its energy above the hull only where elemental Sn is a competing phase.", "r²SCAN can give a metal moments that are too large, or that the real one lacks, and can choose the wrong order."], "structure": {"cell": {"a": 11.874, "b": 4.734, "c": 15.471, "beta": 110.44}, "sites": [["La", "4i", 0.0235, 0, 0.3838], ["La", "4i", 0.0945, 0, 0.9179], ["La", "4i", 0.2465, 0, 0.2291], ["Fe", "4i", 0.2582, 0, 0.5926], ["Sn", "4i", 0.3526, 0, 0.4538], ["Sn", "4i", 0.375, 0, 0.9262], ["Sn", "4i", 0.4535, 0, 0.7567]], "relaxed_in": "r²SCAN", "before_relaxation": {"source": "a guess, made by putting other elements into a known structure and scaling its cell", "space_group": "C2/m", "cell": {"a": 12.068, "b": 4.582, "c": 15.341, "beta": 109.96}, "sites": [["La", "4i", 0.0283, 0, 0.3889], ["La", "4i", 0.1047, 0, 0.9196], ["La", "4i", 0.2468, 0, 0.2355], ["Fe", "4i", 0.2622, 0, 0.6092], ["Sn", "4i", 0.3275, 0, 0.4584], ["Sn", "4i", 0.3922, 0, 0.9244], ["Sn", "4i", 0.4526, 0, 0.7595]]}}, "values": {"formation_energy_eV_per_atom": -0.684, "energy_above_hull_meV_per_atom": 105, "cohesive_energy_eV_per_atom": 4.43, "band_gap_eV": 0.0, "states_at_fermi_level_per_eV_per_atom": 0.47, "unenhanced_sommerfeld_coefficient_mJ_per_K2_per_mol_of_atoms": 1.1, "density_g_per_cm3": 6.75, "volume_Å3_per_atom": 29.1, "magnetic_order": "antiferromagnetic", "kind_of_order_is_decided_in_this_method": true, "net_moment_μB_per_formula_unit": 0.0, "formation_energy_with_spin_orbit_eV_per_atom": -0.687, "band_gap_with_spin_orbit_eV": 0.0, "states_at_fermi_level_with_spin_orbit_per_eV_per_atom": 0.47, "dimensions_of_bonding": 3, "is_polar": false, "nearest_neighbours_Å": {"Fe–Sn": 2.68, "Sn–Sn": 3.05, "La–Sn": 3.26}, "neighbours": {"La1": "7 Sn at 3.29 to 3.67 Å, 4 Fe (2 at 3.43, 1 at 3.45 and 1 at 3.49 Å) and 4 La (1 at 3.83, 2 at 4.08 and 1 at 4.14 Å)", "La2": "7 Sn at 3.29 to 3.55 Å and 4 La (1 at 3.89, 1 at 3.93 and 2 at 4.16 Å)", "La3": "6 Sn at 3.26 to 3.49 Å, 2 Fe at 3.65 Å and 6 La at 3.89 to 4.16 Å", "Fe": "4 Sn (2 at 2.68, 1 at 2.75 and 1 at 2.78 Å), 6 La at 3.43 to 3.65 Å and 2 Fe at 3.67 Å", "Sn1": "3 Fe (2 at 2.68 and 1 at 2.75 Å), 6 La at 3.26 to 3.67 Å and 1 Sn at 3.29 Å", "Sn2": "2 Sn at 3.05 and 3.07 Å and 7 La at 3.29 to 3.55 Å", "Sn3": "1 Fe at 2.78 Å, 1 Sn at 3.07 Å and 7 La at 3.29 to 3.49 Å"}, "lowest_mixture_of_other_formulas": [{"formula": "LaSn", "space_group": "Cmcm", "share_of_atoms": 0.857, "formation_energy_eV_per_atom": -0.919, "structure_is_from": "the Materials Project"}, {"formula": "Fe", "share_of_atoms": 0.143}], "energy_above_that_mixture_meV_per_atom": 105}, "notes_on_the_results": {"notes": ["DFT reaches this structure both by itself and after a learned potential has taken the relaxation's first steps. No distortion of lower symmetry was looked for, except any that an order of spins or orbitals brings, so the crystal may be unstable against one."]}, "run_times": {"relaxation_and_ground_state": ["The learned potential PET-OMat, first guess at the structure, which DFT may not use (14 atoms): 10 s on 4 vCPUs (Intel Xeon).", "r²SCAN single point, 2 runs (14 atoms, 25 k-points, spin-polarised): 48 to 82 s each on 4 vCPUs (Intel Xeon).", "r²SCAN single point, 36 runs: from 14 s (14 atoms, 120 k-points, light settings) to 2.7 min (56 atoms, 36 k-points, spin-polarised, light settings) on 16 vCPUs, summing to 36 min.", "r²SCAN relaxation, 5 runs (14 atoms, spin-polarised): from 25 s (36 k-points, 6 steps) to 3.1 min (120 k-points, 6 steps) on 16 vCPUs, summing to 7.0 min.", "r²SCAN single point with band energies (14 atoms, 288 k-points, bands at 178 k-points, spin-polarised): 2.2 min on 16 vCPUs (AMD EPYC).", "r²SCAN single point with density of states (14 atoms, 54 k-points, 432-point k-mesh for the density of states, spin-polarised): 51 s on 16 vCPUs (AMD EPYC).", "r²SCAN+SOC single point with density of states (14 atoms, 54 k-points, 432-point k-mesh for the density of states): 5.2 min on 16 vCPUs (Intel Xeon).", "Together these used 14 vCPU-hours."]}}